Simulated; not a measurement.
{"step": "CHCHCHCCH* + O* → CHCCHCHC* + OH*", "face": "Cu(111)", "about": "Part of a network of reactions for the thermal atomic layer deposition of Cu on itself. The slab was cut from the crystal at rev-vdW-DF2's lattice (a = 3.608 Å), and is 6.2 Å thick, with its lowest 50% of atoms held. In rev-vdW-DF2's tests of this slab with Cl, CO and an adatom, a finer k-mesh than the energies' moved an energy of adsorption by up to 0.02 eV (1.4%), a wider cell (where the site was the same) by 0.03 eV (2.2%), and more held layers by 0.04 eV (3.0%), where the percentages are of those energies' mean size.", "method": "Plane-wave PAW DFT in our DFT code. rev-vdW-DF2 made the structures and vibrations, from starts that learned potentials proposed, and r²SCAN+rVV10, optB88-vdW and RPBE are single points on those structures. optB88-vdW is close kin to rev-vdW-DF2, so their agreement shows little, and RPBE has no dispersion, so it binds large fragments too weakly. A star marks what is adsorbed. Each fragment is alone in its cell on a clean face, where a film that grows is crowded and rough. Energies are electronic, with no zero-point energy unless they say so. The slab is Cu64, with its lowest 32 atoms held, in a cell of 0.90 nm² by 22.5 Å, with a dipole correction. Its k-mesh is 2×2 shifted for structures and 4×4 shifted for energies, which are extrapolated from a Gaussian smearing of 0.2 eV. Each energy had a search for lower electronic states. rev-vdW-DF2's also tested for a magnet, and the other methods have spin only where it found one. Wavenumbers are with the slab held still, so by the reduced mass the stretch of a bond to one of its atoms is too low, by up to about half where that atom is much the lighter. Reactants and products are each at their lowest found, and apart, from runs that aren't among those timed here. Atoms count as bonded within 1.22 times the sum of their covalent radii plus 0.1 Å, and hollows of different stacking aren't told apart.", "search": "The learned potential PET-MAD began 18 scans and 40 guesses with the bonds half made, and refined the lowest, which it also tried at 24 other places. Another learned potential climbed from 32 copies of the lowest tops. DFT tried 2 of the lowest paths, and a lower one may exist. Moves between sites and conformers are taken to be faster than the step. One calculator jumped between all these structures, which is the likely cause of any warning on its trajectory's energy.", "known_errors": ["Against 15 barriers of small molecules on Ru, Rh, Ir and NiAl, derived from measurements (three are those of functionals that match molecular beams, one of them RPBE), the mean absolute error was 0.41 eV (46% of the mean size) in rev-vdW-DF2, 0.50 (55%) in r²SCAN+rVV10, 0.35 (39%) in optB88-vdW and 0.16 (18%) in RPBE. On average rev-vdW-DF2 put the 7 from the gas 0.56 eV (77%) too low, the 5 splittings on the surface 0.29 eV (31%) too low and the 3 recombinations 0.28 eV (22%) too high. In rev-vdW-DF2, 29 differences between them of over 0.2 eV (0.87 on average) were 58% off, and 86% had the right sign. So rev-vdW-DF2 missed our pass mark (0.2 eV and 25%, with differences under 50% off and 85% right in sign). RPBE met it. Trends between faces are barely tested. No measured case had a halogen, a precursor or a large ligand, or was on Mo or a silicide.", "A random 162 steps were searched again on PET-MAD alone, about three times as hard and from another seed. In rev-vdW-DF2 its top was over 0.1 eV lower (about 14% of a typical barrier) in 24, and that much higher in 11. Only 10 of the lower ones were converged saddles that lead to the products, and those were at most 0.5 eV lower.", "As a test of the program alone, VASP made r²SCAN+rVV10 single points on the same structures for 1099 steps of smaller fragments without spin. Its barriers differed from our DFT code's by a mean 0.004 eV (0.6% of their mean size), and by at most 0.03."], "outcome": "The top is a saddle that was converged on DFT's forces, with a negative curvature along its mode. DFT relaxations from its two sides gave the structures before and after it. Those could stop at 0.05 eV/Å, so either may be a shelf and no true minimum.", "top_above_the_reactants_eV": {"rev-vdW-DF2": 0.98, "r²SCAN+rVV10": 1.08, "optB88-vdW": 1.04, "RPBE": 1.02, "range": "0.10 eV, 10% of their mean size (0.10 eV without RPBE)"}, "reaction_energy_eV": {"rev-vdW-DF2": -0.1, "r²SCAN+rVV10": -0.1, "optB88-vdW": -0.07, "RPBE": -0.06, "range": "0.04 eV, of values near zero (0.03 eV without RPBE)", "signs": "agree"}, "rates": {"about": "By transition-state theory, at kT/h over the highest in free energy of the top and the two sides, with no tunnelling, diffusion or count of equivalent paths. Where two fragments meet, a constant is per site, and is to be multiplied by both coverages. The adsorbate's atoms vibrate harmonically on a rigid slab, with imaginary modes and those under 50 cm⁻¹ raised to that, which understates the entropy of what is loosely bound.", "°C": [200, 300, 400], "forward": {"rev-vdW-DF2_zero_point_change_to_the_top_eV": -0.14, "rev-vdW-DF2_prefactor_over_the_top_at_300_°C_per_s": "7.8e+12", "log10_rate_constant_per_s": {"rev-vdW-DF2": [3.9, 5.5, 6.6], "r²SCAN+rVV10": [2.8, 4.6, 5.9], "optB88-vdW": [3.3, 5.0, 6.2], "RPBE": [3.5, 5.2, 6.3], "range": [1.1, 0.9, 0.7], "range_without_RPBE": [1.1, 0.9, 0.7]}}, "backward": {"rev-vdW-DF2_zero_point_change_to_the_top_eV": -0.13, "rev-vdW-DF2_prefactor_over_the_top_at_300_°C_per_s": "6.6e+12", "log10_rate_constant_per_s": {"rev-vdW-DF2": [2.7, 4.5, 5.7], "r²SCAN+rVV10": [1.6, 3.6, 5.0], "optB88-vdW": [2.5, 4.3, 5.6], "RPBE": [2.7, 4.5, 5.8], "range": [1.1, 0.9, 0.8], "range_without_RPBE": [1.1, 0.9, 0.7]}}}, "in_rev-vdW-DF2": {"apart": {"CHCHCHCCH*": "C to 3 Cu (×3)", "O*": "O to 3 Cu", "CHCCHCHC*": "C to 3 Cu (×3)", "OH*": "O to 3 Cu"}, "along_the_path": {"before": {"eV_against_the_top_on_the_structures_mesh": -0.75, "parting_C8–H9_Å": 1.1, "forming_H9–O10_Å": 2.23, "bonded": "C to 3 Cu (×3); O to 3 Cu"}, "top": {"eV_against_the_top_on_the_structures_mesh": 0.0, "parting_C8–H9_Å": 1.4, "forming_H9–O10_Å": 1.27, "bonded": "C to 3 Cu (×3); O to 2 Cu"}, "after": {"eV_against_the_top_on_the_structures_mesh": -0.93, "parting_C8–H9_Å": 4.15, "forming_H9–O10_Å": 0.97, "bonded": "C to 3 Cu (×3); O to 3 Cu"}}, "at_the_top": {"bonds_to_the_slab_Å": {"C1–Cu(s)": [2.04, 2.08, 2.08], "C3–Cu(s)": [2.09, 2.15, 2.19], "C8–Cu(s)": [1.98, 2.09, 2.1], "O10–Cu(s)": [1.91, 1.95]}, "own_bonds_Å": {"C1–C3": 1.39, "C3–C4": 1.43, "C4–C6": 1.38, "C6–C8": 1.42, "C8–H9": 1.4}, "bader_charge_e": -1.81, "bader_charges_e": {"C1": -0.41, "C3": -0.32, "C4": 0.0, "C6": -0.0, "C8": -0.61, "O10": -1.01}, "work_function_eV": {"clean": 5.02, "with_it": 4.71}, "d_band_centre_of_the_bonded_atoms_when_clean_eV": -2.44, "largest_move_of_a_slab_atom_Å": 0.18, "wavenumbers_cm-1": "1598i 107 141 213 257 269 303 312 332 342 416 448 488 522 685 710 758 885 930 977 1033 1112 1156 1294 1302 1391 1416 2960 2989 3025", "structure_Å": "C1 0.00 0.00 1.47; H2 -0.54 0.28 2.39; C3 1.19 -0.71 1.56; C4 1.88 -1.14 2.73; H5 1.45 -0.89 3.71; C6 3.08 -1.82 2.65; H7 3.57 -2.10 3.59; C8 3.76 -2.16 1.45; H9 5.14 -2.34 1.61; O10 6.38 -2.37 1.34; Cu(s) -0.13 -1.54 0.07; Cu(s) -1.29 0.75 0.08; Cu(s) 1.25 0.89 0.08; Cu(s) 2.44 -1.38 0.02; Cu(s) 3.71 -3.65 0.14; Cu(s) 4.96 -1.26 0.01; Cu(s) 6.34 -3.75 0.02; Cu(s) 7.55 -1.42 0.11"}}, "run_times": ["a search for a fragment's poses with the learned potential PET-MAD (73 atoms): 770 s on 16 vCPUs (Intel Xeon).", "a search for a step's saddles with the learned potential PET-MAD (74 atoms): 554 s on 16 vCPUs (Intel Xeon).", "rev-vdW-DF2 search for a saddle and its ends in our DFT code, with the learned potential PET-MAD choosing the steps (74 atoms): 807 s on 16 vCPUs (Intel Xeon).", "rev-vdW-DF2 relaxation of a slab in our DFT code (64 atoms): 33 s on 16 vCPUs (AMD EPYC).", "rev-vdW-DF2 single point on a slab in our DFT code, with a search for lower electronic states, 3 runs (64 to 74 atoms): 61 to 434 s each on 16 vCPUs (AMD EPYC, Intel Xeon).", "r²SCAN+rVV10 single point on a slab in our DFT code, with a search for lower electronic states, 2 runs (64 to 74 atoms): 156 to 369 s each on 16 vCPUs (AMD EPYC).", "optB88-vdW single point on a slab in our DFT code, with a search for lower electronic states, 2 runs (64 to 74 atoms): 51 to 210 s each on 16 vCPUs (AMD EPYC, Intel Xeon).", "RPBE single point on a slab in our DFT code, with a search for lower electronic states, 2 runs (64 to 74 atoms): 42 to 45 s each on 16 vCPUs (AMD EPYC).", "searches for saddles and their ends with a learned potential, and not DFT (74 atoms): 17 s on one shared H100.", "rev-vdW-DF2 force constants of an adsorbate by finite differences in our DFT code, 2 runs (74 atoms): 385 to 428 s each on 16 vCPUs (AMD EPYC)."]}